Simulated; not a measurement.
{"formula": "Y4AlSe3", "space_group": "Pm-3m", "property": "orbital make-up of the electronic states", "method": {"name": "r²SCAN, with Löwdin's projections of the states", "program": "our DFT code", "known_error": "In our tests on 61 crystals, our DFT code and VASP agreed within 0.05 eV on a centre and 1 point on a share nine times in ten, but another choice of orbitals often changes a share by 10 to 60% of itself, and typically moves a centre by 0.1 eV, or by 0.3 for an early metal's d and 0.7 for a metal's p."}, "notes": ["Our DFT code projects the states on free atoms' orbitals, made orthogonal by Löwdin's method, and our own script averages over energy, so counts and shares are approximate.", "A shell's centre is the mean energy of the middle 80% of its filled states, over all its element's atoms, and its marks are the means around their 10% and 90% points. Its count includes its share of the bonds, so a formally empty shell has one too.", "Energies are from the Fermi level, and states are counted down to −17 eV. A shell may have gaps between its marks, so its centre is a mean and needn't be a level. Weight in a distant band can pull a mark far out, and the centre too.", "Densities of states are of both spins, and are converged to about 5%, except beside narrow peaks and in dips. Those at the Fermi level are averaged over about 0.1 eV, so beside a steep edge they take in its tail.", "The rest of the states lies in shells that aren't named, such as most elements' outer s, or in no orbital, as between the atoms. Most metals' empty p shells aren't projected on, so their neighbours' counts and shares take in part of that weight.", "The d shell of Y is wide enough to take in part of the neighbours' states, so its weight in the filled states and at the Fermi level can be too high.", "These states are calculated without spin–orbit coupling, which would split Se 4p."], "values": {"filled_shells": {"Y 4d": {"electrons_per_atom": 2.1, "centre_eV": -3.1, "lower_mark_eV": null, "upper_mark_eV": -0.6}, "Al 3p": {"electrons_per_atom": 2.4, "centre_eV": -1.29, "lower_mark_eV": -3.6, "upper_mark_eV": -0.7}, "Se 4p": {"electrons_per_atom": 4.6, "centre_eV": -4.84, "lower_mark_eV": -6.0, "upper_mark_eV": -4.0}}, "states_at_the_fermi_level_per_eV_per_atom": 0.3, "mean_states_per_eV_per_atom_in_ranges_from_the_fermi_level": {"−1.5 to 0 eV": 0.52, "−0.3 to 0 eV": 0.2, "0 to 0.3 eV": 0.44, "0 to 1.5 eV": 0.55}, "shares_at_the_fermi_level_percent": {"Y 4d": 78, "Al 3p": 11, "Se 4p": 6, "the rest": 6}, "states_at_the_fermi_level_per_eV_per_atom_of_its_element": {"Y 4d": 0.47, "Al 3p": 0.26, "Se 4p": 0.046}}, "structure": {"cell": {"a": 5.832}, "sites": [["Y", "1a", 0, 0, 0], ["Y", "3c", 0, 0.5, 0.5], ["Al", "1b", 0.5, 0.5, 0.5], ["Se", "3d", 0.5, 0, 0]], "relaxed_in": "r²SCAN", "starting_structure": "a calculated one from the Open Quantum Materials Database"}, "ground_state": {"method": "r²SCAN", "program": "our DFT code", "energy_above_hull_meV_per_atom": 18, "magnetic_order": "none"}, "notes_on_the_results": {"notes": ["Part of Y 4d lies far down, among the s bands, which pull its lower mark down to −8.8 eV, so that isn't given as a value.", "Within 1.5 eV of the Fermi level the density of states, per eV and atom and averaged over about 0.1 eV, is highest (1.09) at −1.45 eV. It stays above half of that from −1.58 to −0.88 eV, which reaches beyond those 1.5 eV. Within 1.5 eV of the Fermi level it is lowest (0.19) at −0.30 eV."]}, "run_times": {"this_property": ["Our DFT code, r²SCAN single point with density of states (8 atoms, 6×6×6 k-mesh, 11×11×11 k-mesh for the density of states): 22 s on 4 vCPUs (AMD EPYC)."]}}